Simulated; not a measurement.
{"formula": "AgMnO4", "space_group": "P2_1/c", "property": "point defect", "of": {"defect": "Cr on Mn's site"}, "method": {"name": "r²SCAN supercell at one k-point, searched from several starting structures in PBEsol, relaxed in VASP, given its energies by single points in our DFT code, corrected for its size, and set against HSE06's band edges", "program": "VASP 6.6.1 for the supercells' structures, with our DFT code for their energies, our DFT code for the band edges and the permittivity, and pydefect 0.10.1 for the correction", "known_error": "Twenty-nine levels of Ti to Cu, nearly all in tetrahedral semiconductors, were 0.2 eV from measured ones on average, but both in gaps of over 3.5 eV were 0.8 too high; formation energies were 0.5 eV off for Schottky and Frenkel pairs, nearly all in halides, and a like calculation of neutral oxygen vacancies was 0.8 eV off. All those tests but the oxygen vacancies' had VASP's energies for the supercells, and not our DFT code's. The cells weren't relaxed again in our DFT code, which would usually change the energies only slightly."}, "notes": ["Charges from +3 to −1 were calculated, in a supercell of 96 atoms whose images lie 11.1 Å apart. There, at one mean-value k-point, away from Γ, VASP relaxed 21 defect structures with PBEsol, and then, with r²SCAN, the best at each charge that the defect held. A relaxation stops, often at its first step in the second functional, once it is predicted to gain under 4 meV more in the first or 8 meV in the second, and that gain is counted. One that runs out of steps may have up to 50 meV left. The size correction (after Kumagai and Oba) uses a static permittivity of 9.5 to 12.7 by axis.", "Where Cr has a partly filled d or f shell, its levels are less sure, since r²SCAN misplaces such a shell.", "Only the nearest neighbours are listed, so longer bonds may be left out.", "The remaining notes are on the crystal's structure and ground state.", "r²SCAN puts Cu's and Ag's filled d levels too high, so such a compound's gap is typically 0.8 to 1.5 eV too narrow, and can close."], "caution": "Some of these results are doubtful; see the notes after them.", "values": {"host_band_gap_eV": 1.44, "stable_charges": [0, -1], "transition_levels": [{"charges": "0/-1", "above_valence_band_eV": 0.2, "below_conduction_band_eV": 1.23}], "formation_energy_with_fermi_level_at_valence_band_top_eV": {"0": 0.88, "-1": 1.08}, "formation_energy_with_fermi_level_in_mid_gap_eV": 0.36, "growth_for_these_energies": {"chemical_potentials_from_elements_at_0_K_eV": {"Cr": -7.53, "Mn": -6.03}, "in_equilibrium_with": ["the phases into which the crystal would decompose, in its place", "solid MnO₂ from the Materials Project", "solid Ag₄Mn₃O₈ from the Materials Project", "solid Ag₂CrO₄ from the Materials Project"]}, "unpaired_electrons": {"0": 1, "-1": 0}}, "structure": {"cell": {"a": 5.568, "b": 8.269, "c": 8.687, "beta": 126.11}, "sites": [["Ag", "4e", 0.0986, 0.0395, 0.343], ["Mn", "4e", 0.3915, 0.6884, 0.6532], ["O", "4e", 0.1973, 0.646, 0.0892], ["O", "4e", 0.23, 0.5612, 0.4826], ["O", "4e", 0.2818, 0.2264, 0.788], ["O", "4e", 0.4212, 0.6152, 0.8369]], "relaxed_in": "r²SCAN", "starting_structure": "a measured one from the Crystallography Open Database"}, "ground_state": {"method": "r²SCAN", "program": "our DFT code", "energy_above_hull_meV_per_atom": 75, "magnetic_order": "none"}, "notes_on_the_results": {"notes": ["Aligned by the mean electrostatic potential, HSE06's valence-band top lies 0.52 eV below r²SCAN's, and its conduction-band bottom 0.21 eV above r²SCAN's, whose gap is 0.71 eV with the supercell's settings. Unless it is said below, a deep level stays put while those edges move, so its depth changes by that edge's shift.", "The formation energies and levels are from single points in our DFT code with r²SCAN, at the same k-point, on the structures that VASP relaxed: the perfect cell's and the defect's at charges of +1, 0 and −1. The elements' energies are our DFT code's too, as the chemical potentials are. The structures, the spins, the orbitals that decide which states count and the relaxation that follows a capture are VASP's. So are r²SCAN's own gap and band edges above.", "At a charge of 0 the hole has a wide orbital made of the band's own states, so that hole's energy is counted from the valence-band top, and moves with it from r²SCAN to HSE06.", "At a charge of −1, it has 4 O at 1.63 to 1.68 Å, where Mn had 4 O at 1.59 to 1.63 Å. At a charge of 0, with one unpaired electron and 46% of the atoms' spin on four Ag and three O, it has 4 O at 1.62 to 1.69 Å, where Mn had 4 O at 1.59 to 1.63 Å.", "By these energies the crystal can't form from O₂ at 1000 K and 1 bar (−1.10 eV for O), so, of the growths that its competing phases allow, the one that needs the least of that gas is taken, whether or not it is the best. These energies put the crystal 68 meV per atom above its competing phases of other formulas, so it is taken as level with them, which narrows the chemical potentials' range or fixes them.", "The following capture's numbers are only for information, and aren't settled, since a carrier has a wide orbital, which so small a cell confines. At a charge of 0 the defect can capture an electron from the conduction-band bottom, which frees 1.24 eV. The atoms then move, by 1.0 amu^½ Å in mass-weighted distance, and give 0.06 eV to phonons, so the emission peaks at 1.17 eV. Of that relaxation, 0.04 eV is the correction for the cell's size, mostly for the ions' polarisation beyond it. The motion and its forces are only those within the cell. They relax too little within the cell for the phonons' energy to be told from noise, but by a classical estimate the band is 0.13 eV wide at half its height at 300 K. As it came, that energy is 78 meV, for a Huang–Rhys factor of 0.8, which is only for information. The two states' parabolas cross 5.6 eV up, which is the classical barrier to capture without light. Any error in HSE06's gap passes into these energies.", "With the Fermi level at the valence-band top, the formation energy is 0.95 eV at a charge of +1. By these runs that charge is never stable, and in a larger cell the defect may not keep it.", "With the Fermi level less than 0.36 eV below the conduction-band bottom its energy is below zero, so it would form until it had pushed the Fermi level back. No growth is in equilibrium with so unstable a crystal. Its own atoms' chemical potentials are on average 0.07 eV higher than those that are used, and one element's may be many times that, which would shift the formation energies, but not the levels.", "Another form of this crystal is 5 meV per atom lower, so this one may be unstable to a distortion that this supercell can't hold."]}, "run_times": {"this_property": ["Our DFT code, r²SCAN single point, 5 runs: from 14 s (24 atoms, 36 k-points) to 4.2 min (96 atoms, 1 k-point, spin-polarised, charged cell) on 4 vCPUs (Intel Xeon), summing to 11 min.", "Our DFT code, HSE06 single point with band energies (24 atoms, 54 k-points, bands at 2 k-points): 3.3 min on 16 vCPUs (AMD EPYC).", "Our DFT code, r²SCAN single point with band energies (24 atoms, 60 k-points, bands at 4 k-points): 20 s on 16 vCPUs (Intel Xeon).", "Our DFT code, r²SCAN DFPT Γ-point phonons, permittivity and Born charges with their ground state (24 atoms, 120 k-points, further k-points of its own for the field's response): 10 min on 16 vCPUs (Intel Xeon).", "pydefect, finite-size charge corrections, 24 runs: 2 to 5 s each on 4 vCPUs (AMD EPYC), summing to 66 s.", "Its runs, timed or not, include those on the perfect crystal, and any on an element, but not those behind its hull of competing phases."]}}